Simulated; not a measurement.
{"formula": "Cs2NaAl3F12", "space_group": "R-3m", "property": "shifts of the vibrations at Γ with pressure", "method": {"name": "harmonic modes at Γ, from force constants by perturbation theory in r²SCAN, in cells with 2% less and more volume, with the shape and atoms relaxed", "program": "The DFT code, with our own scripts for the modes and their slopes", "known_error": "In our tests on 14 insulators without moments, half of 62 measured slopes, all under 10 cm⁻¹ per GPa, were met within 0.4, and nine in ten within 1.1."}, "notes": ["A Grüneisen parameter is −d ln ν/d ln V, and a slope is that times the frequency over the bulk modulus, both at zero pressure and 0 K.", "Under 50 cm⁻¹ neither a Grüneisen parameter nor a slope counts as a value, since a small error in the forces can change them much.", "In our tests, two codes' Grüneisen parameters differed by up to 0.15 for lines above 170 cm⁻¹, and mostly by up to 0.4 for those from 90 to 150, and none under 90 was compared. For a line near 90 cm⁻¹ that pressure softens fast, they were −5.9 and −4.4.", "Polar modes are taken at their transverse frequencies.", "Wavevectors q are in the reciprocal axes of the conventional cell.", "The remaining notes are on the crystal's structure and ground state.", "The gap of a halide in r²SCAN is typically 25 to 35% too narrow, by our tests."], "caution": "Some of these results are doubtful; see the notes after them.", "values": {"highest_mode_slope_cm-1_per_GPa": 5.8, "highest_mode_gruneisen_parameter": 0.44, "least_gruneisen_parameter_of_modes_from_50_cm-1": -0.8, "modes": [{"frequency_cm-1": 44, "symmetry": "Eg", "allowed_in": "Raman", "gruneisen_parameter": null, "slope_cm-1_per_GPa": null, "kinetic_energy_and_motion": "Cs 72%, F 28%"}, {"frequency_cm-1": 54, "symmetry": "Eu", "allowed_in": "infrared", "gruneisen_parameter": 4.8, "slope_cm-1_per_GPa": 5.0, "kinetic_energy_and_motion": "Cs 55%, F 34%"}, {"frequency_cm-1": 62, "symmetry": "A1g", "allowed_in": "Raman", "gruneisen_parameter": 2.9, "slope_cm-1_per_GPa": 3.4, "kinetic_energy_and_motion": "Cs 96%"}, {"frequency_cm-1": 72, "symmetry": "Eg", "allowed_in": "Raman", "gruneisen_parameter": -0.8, "slope_cm-1_per_GPa": -1.1, "kinetic_energy_and_motion": "F 73%, Cs 27%"}, {"frequency_cm-1": 75, "symmetry": "A2u", "allowed_in": "infrared", "gruneisen_parameter": 3.6, "slope_cm-1_per_GPa": 5.1, "kinetic_energy_and_motion": "Cs 55%, F 31%"}, {"frequency_cm-1": 128, "symmetry": "A1g", "allowed_in": "Raman", "gruneisen_parameter": 1.1, "slope_cm-1_per_GPa": 2.7, "kinetic_energy_and_motion": "F 96%"}, {"frequency_cm-1": 129, "symmetry": "A1u", "allowed_in": "neither Raman nor infrared", "gruneisen_parameter": 1.1, "slope_cm-1_per_GPa": 2.6, "kinetic_energy_and_motion": "F 85%"}, {"frequency_cm-1": 165, "symmetry": "Eu", "allowed_in": "infrared", "gruneisen_parameter": 0.4, "slope_cm-1_per_GPa": 1.3, "kinetic_energy_and_motion": "F 50%, Na 41%"}, {"frequency_cm-1": 183, "symmetry": "Eu", "allowed_in": "infrared", "gruneisen_parameter": 0.67, "slope_cm-1_per_GPa": 2.3, "kinetic_energy_and_motion": "F 80%, Al 19%"}, {"frequency_cm-1": 188, "symmetry": "A2u", "allowed_in": "infrared", "gruneisen_parameter": 0.4, "slope_cm-1_per_GPa": 1.4, "kinetic_energy_and_motion": "Na 51%, F 46%"}, {"frequency_cm-1": 208, "symmetry": "A2g", "allowed_in": "neither Raman nor infrared", "gruneisen_parameter": 0.2, "slope_cm-1_per_GPa": 0.8, "kinetic_energy_and_motion": "F 100%"}, {"frequency_cm-1": 219, "symmetry": "Eg", "allowed_in": "Raman", "gruneisen_parameter": 0.52, "slope_cm-1_per_GPa": 2.2, "kinetic_energy_and_motion": "F 100%"}, {"frequency_cm-1": 234, "symmetry": "Eu", "allowed_in": "infrared", "gruneisen_parameter": 1.0, "slope_cm-1_per_GPa": 4.5, "kinetic_energy_and_motion": "F 75%, Na 25%"}, {"frequency_cm-1": 239, "symmetry": "Eg", "allowed_in": "Raman", "gruneisen_parameter": 0.96, "slope_cm-1_per_GPa": 4.4, "kinetic_energy_and_motion": "F 100%"}, {"frequency_cm-1": 246, "symmetry": "Eu", "allowed_in": "infrared", "gruneisen_parameter": 1.41, "slope_cm-1_per_GPa": 6.7, "kinetic_energy_and_motion": "F 64%, Na 21%"}, {"frequency_cm-1": 248, "symmetry": "A2u", "allowed_in": "infrared", "gruneisen_parameter": 1.71, "slope_cm-1_per_GPa": 8.1, "kinetic_energy_and_motion": "F 66%, Na 34%"}, {"frequency_cm-1": 317, "symmetry": "A1u", "allowed_in": "neither Raman nor infrared", "gruneisen_parameter": 0.44, "slope_cm-1_per_GPa": 2.6, "kinetic_energy_and_motion": "Al 67%, F 33%"}, {"frequency_cm-1": 323, "symmetry": "Eu", "allowed_in": "infrared", "gruneisen_parameter": 0.44, "slope_cm-1_per_GPa": 2.7, "kinetic_energy_and_motion": "F 61%, Al 39%"}, {"frequency_cm-1": 339, "symmetry": "A2u", "allowed_in": "infrared", "gruneisen_parameter": 0.82, "slope_cm-1_per_GPa": 5.3, "kinetic_energy_and_motion": "F 94%"}, {"frequency_cm-1": 344, "symmetry": "Eu", "allowed_in": "infrared", "gruneisen_parameter": 0.66, "slope_cm-1_per_GPa": 4.4, "kinetic_energy_and_motion": "F 67%, Al 25%"}, {"frequency_cm-1": 352, "symmetry": "Eg", "allowed_in": "Raman", "gruneisen_parameter": 0.41, "slope_cm-1_per_GPa": 2.8, "kinetic_energy_and_motion": "F 100%"}, {"frequency_cm-1": 357, "symmetry": "A1g", "allowed_in": "Raman", "gruneisen_parameter": 0.5, "slope_cm-1_per_GPa": 3.4, "kinetic_energy_and_motion": "F 100%"}, {"frequency_cm-1": 378, "symmetry": "A1g", "allowed_in": "Raman", "gruneisen_parameter": 0.53, "slope_cm-1_per_GPa": 3.8, "kinetic_energy_and_motion": "F 100%"}, {"frequency_cm-1": 414, "symmetry": "A2u", "allowed_in": "infrared", "gruneisen_parameter": 0.31, "slope_cm-1_per_GPa": 2.5, "kinetic_energy_and_motion": "F 81%, Al 15%"}, {"frequency_cm-1": 443, "symmetry": "Eg", "allowed_in": "Raman", "gruneisen_parameter": 0.96, "slope_cm-1_per_GPa": 8.1, "kinetic_energy_and_motion": "F 100%; stretches Al–F"}, {"frequency_cm-1": 445, "symmetry": "A2g", "allowed_in": "neither Raman nor infrared", "gruneisen_parameter": 1.47, "slope_cm-1_per_GPa": 12.6, "kinetic_energy_and_motion": "F 100%; stretches Al–F"}, {"frequency_cm-1": 533, "symmetry": "A1g", "allowed_in": "Raman", "gruneisen_parameter": 0.58, "slope_cm-1_per_GPa": 5.9, "kinetic_energy_and_motion": "F 100%; stretches Al–F"}, {"frequency_cm-1": 556, "symmetry": "Eu", "allowed_in": "infrared", "gruneisen_parameter": 0.99, "slope_cm-1_per_GPa": 10.5, "kinetic_energy_and_motion": "Al 73%, F 27%; stretches Al–F"}, {"frequency_cm-1": 565, "symmetry": "A2u", "allowed_in": "infrared", "gruneisen_parameter": 0.59, "slope_cm-1_per_GPa": 6.4, "kinetic_energy_and_motion": "Al 93%; stretches Al–F"}, {"frequency_cm-1": 586, "symmetry": "Eu", "allowed_in": "infrared", "gruneisen_parameter": 1.1, "slope_cm-1_per_GPa": 12.4, "kinetic_energy_and_motion": "F 62%, Al 38%; stretches Al–F"}, {"frequency_cm-1": 610, "symmetry": "A1u", "allowed_in": "neither Raman nor infrared", "gruneisen_parameter": 1.46, "slope_cm-1_per_GPa": 17.1, "kinetic_energy_and_motion": "F 82%, Al 18%; stretches Al–F"}, {"frequency_cm-1": 624, "symmetry": "Eg", "allowed_in": "Raman", "gruneisen_parameter": 0.82, "slope_cm-1_per_GPa": 9.8, "kinetic_energy_and_motion": "F 100%; stretches Al–F"}, {"frequency_cm-1": 687, "symmetry": "A2u", "allowed_in": "infrared", "gruneisen_parameter": 0.34, "slope_cm-1_per_GPa": 4.5, "kinetic_energy_and_motion": "Al 62%, F 38%; stretches Al–F"}, {"frequency_cm-1": 688, "symmetry": "Eu", "allowed_in": "infrared", "gruneisen_parameter": 0.44, "slope_cm-1_per_GPa": 5.8, "kinetic_energy_and_motion": "Al 58%, F 42%; stretches Al–F"}], "bulk_modulus_GPa": 52, "percent_change_of_axes_for_1_percent_of_volume": {"a": 0.22, "c": 0.56}}, "structure": {"cell": {"a": 7.026, "c": 18.229}, "sites": [["Cs", "6c", 0, 0, 0.3785], ["Na", "3a", 0, 0, 0], ["Al", "9d", 0.5, 0, 0.5], ["F", "18h", 0.1251, 0.8749, 0.173], ["F", "18h", 0.1545, 0.8455, 0.9295]], "relaxed_in": "r²SCAN", "starting_structure": "a measured one from the Crystallography Open Database"}, "ground_state": {"method": "r²SCAN", "program": "dft", "energy_above_hull_meV_per_atom": 0, "magnetic_order": "none"}, "notes_on_the_results": {"notes": ["Its harmonic spectrum, by frozen waves, has a mode of 12i cm⁻¹ at q = (0, 0, 3/2), so the crystal may distort at 0 K, and all of this is for the undistorted structure."]}, "run_times": {"this_property": ["r²SCAN relaxation in a fixed cell, 5 runs (18 atoms, 162 k-points): from 7 s (1 step) to 15 s (4 steps) on 16 vCPUs (AMD EPYC), summing to 51 s.", "r²SCAN DFPT Γ-point phonons with their ground state, 3 runs (18 atoms, 50 k-points): 35 to 52 s each on 16 vCPUs (Intel Xeon), summing to 2.0 min.", "Together these used 46 vCPU-minutes."]}}